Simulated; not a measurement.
{"material": "amorphous Ta₅₁Ni₄₉", "nominal_atomic_percent": {"Ni": 49.0, "Ta": 51.0}, "how_its_cells_were_made": "The learned potential PET-MAD-S 1.6 cooled 6 melts of about 100 atoms (starting temperature 2100 to 2500 K) at 17 to 20 K/ps, with its pressure corrected to DFT's, to 45% of their starting temperature, and then to 300 K in a few ps. VASP, in r²SCAN at one k-point, without spin, then relaxed each glass's atoms and volume at 0 K. So fast a quench leaves more disorder than a real glass has, and the composition may really crystallise or unmix.", "cell": "Number 3 of 6. One cell's values scatter about the glass's.", "atoms_in_the_cell": {"Ni": 48, "Ta": 50}, "structure": {"method": "A learned potential's quench, relaxed in r²SCAN by VASP.", "cubic_cell_side_angstrom": 11.219, "positions_angstrom": {"Ni": [[10.9, 1.41, 10.19], [10.97, 6.82, 7.43], [9.83, 10.86, 8.44], [3.48, 8.41, 3.38], [7.67, 9.88, 5.11], [8.82, 4.47, 8.97], [5.54, 9.68, 8.41], [8.56, 2.21, 0.2], [8.42, 7.7, 4.63], [3.8, 8.0, 10.26], [3.39, 0.92, 0.97], [2.44, 9.5, 5.38], [5.0, 0.57, 6.91], [6.26, 2.44, 7.97], [10.86, 5.72, 9.44], [1.74, 5.42, 8.02], [5.1, 10.01, 10.91], [4.63, 10.27, 2.18], [8.45, 0.28, 1.67], [3.15, 1.67, 7.92], [4.45, 2.81, 6.06], [9.18, 4.48, 1.83], [8.45, 7.01, 2.0], [0.83, 10.27, 9.67], [0.59, 9.35, 7.43], [6.13, 4.23, 1.55], [8.72, 8.16, 11.09], [1.9, 1.92, 2.69], [10.39, 8.54, 9.4], [10.96, 10.98, 2.72], [2.14, 6.39, 4.0], [8.04, 9.28, 8.98], [6.67, 11.04, 3.3], [9.55, 1.39, 6.43], [11.01, 7.84, 5.27], [8.06, 3.56, 6.77], [3.65, 2.84, 10.46], [4.66, 8.1, 1.26], [3.25, 5.3, 6.08], [6.3, 6.59, 1.48], [1.94, 3.25, 6.62], [0.34, 8.97, 0.63], [1.45, 2.63, 0.45], [4.38, 7.47, 5.47], [0.96, 0.28, 0.76], [8.66, 6.97, 8.73], [5.45, 3.64, 3.89], [2.32, 0.8, 9.98]], "Ta": [[8.86, 5.86, 6.32], [6.17, 8.17, 3.62], [4.81, 5.58, 10.85], [7.4, 5.35, 3.69], [2.46, 6.92, 1.23], [0.43, 2.06, 4.75], [4.11, 4.05, 8.3], [10.47, 2.06, 1.94], [1.42, 3.06, 9.15], [1.47, 7.73, 9.46], [2.85, 3.65, 4.25], [6.74, 1.97, 5.42], [9.43, 3.54, 4.46], [7.37, 0.13, 10.16], [0.11, 10.47, 5.16], [0.57, 5.07, 5.42], [8.97, 0.62, 4.16], [10.48, 3.86, 10.95], [2.74, 0.82, 5.63], [0.64, 0.87, 7.66], [0.84, 4.53, 2.32], [0.88, 8.38, 3.03], [6.7, 7.9, 6.87], [1.95, 5.08, 10.71], [10.6, 3.69, 7.35], [9.39, 8.82, 6.89], [7.03, 9.46, 1.22], [1.99, 7.43, 6.47], [2.68, 9.77, 0.28], [5.74, 5.19, 5.93], [8.92, 2.03, 8.79], [6.36, 7.85, 10.02], [7.52, 2.52, 2.65], [4.48, 5.9, 3.12], [6.43, 3.18, 10.4], [3.72, 3.52, 1.55], [9.41, 9.11, 2.67], [5.84, 1.1, 1.02], [4.26, 6.94, 8.12], [5.02, 10.09, 5.21], [9.83, 10.55, 11.07], [4.84, 0.84, 9.46], [7.98, 5.59, 11.07], [10.19, 6.25, 3.53], [7.43, 11.05, 7.24], [4.56, 1.33, 3.49], [10.77, 6.66, 0.63], [3.1, 9.94, 8.09], [6.62, 5.36, 8.52], [2.34, 10.75, 3.09]]}}, "density": {"method": "The volume that VASP's r²SCAN gave after the learned potential's quench.", "known_error": "Against 31 measured amorphous metals it was 3% high on average, and its root-mean-square error in a change was 9%.", "g_per_cm3": 14.0}, "resistivity": {"method": "Calculated by the Kubo–Greenwood formula, in r²SCAN without spin, by our plane-wave PAW DFT code, at 500 eV on a shifted 3×3×3 mesh. The formula's delta function is broadened to a half-width of 0.1 eV at 1/e of its height. The conductivity is averaged over the axes. The structure is VASP's relaxed one, with no thermal motion, so the temperature enters only by the Fermi function. Spin–orbit coupling, localisation beyond the cell, and a real sample's impurities, voids and surfaces are left out.", "known_error": "It narrowly missed our bar on 93 measured amorphous metals with under 40% of Mn, Fe and Co. It was about 10% low on average, and the root-mean-square error of the logarithm was 26% (32% among films), against 53% for one constant. By a split made afterwards, the 71 that are based on transition metals give 21% against 28%, with 83% of clearly different pairs in the right order, where our bar is 85%. All ten that measure over 300 µΩ cm came out at 0.4 to 0.7 of that. Only one of the 93 held nitrogen, and none was a boride or phosphide of an early transition metal.", "at_300_k_microohm_cm": 156.0, "at_other_broadenings_microohm_cm": {"0.05 eV": 151.0, "0.2 eV": 158.0, "0.4 eV": 151.0}, "notes_on_the_results": {"cautions": ["Among the checked alloys that were calculated at 100 to 200 µΩ cm, one constant did as well as this method (22%), so a small difference from another such alloy may not be real."]}}, "density_of_states": {"method": "Our sums over the same levels, in r²SCAN without spin, by our plane-wave PAW DFT code, each broadened by exp(−x²/s²) with s = 0.15 eV, and counting both spins.", "known_error": "It wasn't checked against measurements. A measured Sommerfeld coefficient is larger than the bare one, by the electrons' coupling to vibrations and spins.", "at_the_fermi_level_per_ev_and_atom": 0.83}, "run_times": ["r²SCAN ground state and Kubo–Greenwood sums in our DFT code (98 atoms): 353 s on 16 vCPUs (AMD EPYC)."]}